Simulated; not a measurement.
{"formula": "NiFe2(PO4)3", "space_group": "R-3c", "property": "lattice thermal conductivity", "of": {"temperature_K": 600}, "method": {"name": "the phonons' Boltzmann equation with three-phonon, four-phonon and isotope scattering but none by electrons or spins, and wave-like tunnelling between branches, on forces from r²SCAN+U", "program": "The DFT code, phono3py 4.13 and FourPhonon 1.3, with our own scripts for the force constants", "known_error": "In our test on six metals, against the lattice's part in published calculations that have the electrons' scattering, three came within 15% and three were about 2 to 4 times too high, and four carbides and nitrides that we checked for their high values were 4 to 9 times too high."}, "notes": ["The crystal is taken as perfectly ordered, and any mixing of its elements on one kind of site, as in a solid solution, would usually lower the conductivity, and greatly if their masses differ widely.", "The conductivity is a mean over directions, for the perfect lattice as it is at 0 K, whether or not that survives to this temperature.", "The force constants were fitted to the forces in 40 randomly displaced supercells, without the long-range forces of Born charges, which need a gap.", "The forces are those of the ferromagnetic state that was calculated, at 0 K. Heat that the spins carry is left out, and so is their scattering of phonons. That scattering would lower the lattice's part, above all where the spins are disordered.", "The strongest bonds set the cubic forces' share, which says little of a loosely held atom.", "The carriers' medians are weighted by the heat that each mode carries, and that of the free path needn't be the product of the other two. These medians follow whichever modes still carry the heat, so more scattering can raise them.", "Branches are counted from the lowest at each wavevector.", "The phonons' mesh has 225 wavevectors, and a listed mode's share of the heat is that of all its equivalent wavevectors together. The modes nearest Γ also stand for the longer waves that the mesh misses, so their shares, and those of the lowest frequencies, depend on the mesh. The four-phonon rates are sampled at random, so the lifetime and share of a mode that is scattered mostly that way can be far off.", "Tunnelling between branches is in the conductivity, and is left out of the shares of the heat and of the medians.", "An element's sites are numbered in the order in which the structure lists them.", "The heat capacity and the diffusivity too are the vibrations' alone.", "The supercells' electrons are smeared by 0.2 eV, which weakens any anomaly that comes from the Fermi surface.", "Wavevectors q are in the reciprocal axes of the conventional cell.", "The remaining notes are on the crystal's structure and ground state.", "r²SCAN+U can choose the wrong magnetic order, or give one to a crystal that really has none."], "caution": "Some of these results are doubtful; see the notes after them.", "values": {"conductivity_W_per_m_K": 1.5, "conductivity_by_axis_W_per_m_K": {"a": 1.5, "b": 1.5, "c": 1.5}, "isotopically_pure_conductivity_W_per_m_K": 1.5, "conductivity_in_100_nm_grains_W_per_m_K": 1.4, "conductivity_by_axis_within_one_100_nm_grain_W_per_m_K": {"a": 1.4, "b": 1.4, "c": 1.3}, "frequency_below_which_heat_is_carried_in_100_nm_grains_cm-1": {"50%": 64, "90%": 192}, "percent_of_heat_by_the_lowest_three_branches_in_100_nm_grains": 60, "lattice_thermal_diffusivity_mm2_per_s": 0.49, "isochoric_heat_capacity_MJ_per_m3_K": 3.04, "heat_carriers": {"median_free_path_nm": 10, "median_speed_km_per_s": 3.5, "median_lifetime_ps": 3.1, "percent_of_heat_capacity_that_carries_half_the_heat": 0.3}, "frequency_below_which_heat_is_carried_cm-1": {"50%": 56, "90%": 185}, "percent_of_heat_by_frequency_cm-1": {"0 to 50": 44, "50 to 75": 19, "75 to 100": 6, "100 to 125": 9, "125 to 150": 7, "150 to 175": 4, "175 to 200": 3, "200 to 225": 2, "225 to 250": 1, "over 250": 4}, "percent_of_heat_by_branch": {"1": 22, "2": 33, "3": 10, "4": 1, "5": 1, "6": 2, "7 to 108": 31}, "modes_that_carry_the_most_heat": [{"branch": 2, "at": "q = (1/5, 0, 0)", "equivalent_wavevectors": 6, "frequency_cm-1": 36, "speed_km_per_s": 4.0, "lifetime_ps": 7.8, "percent_of_heat": 9.0}, {"branch": 2, "at": "q = (0, 1/5, 1/3)", "equivalent_wavevectors": 6, "frequency_cm-1": 42, "speed_km_per_s": 4.0, "lifetime_ps": 7.3, "percent_of_heat": 6.6}, {"branch": 1, "at": "q = (0, 1/5, 1/3)", "equivalent_wavevectors": 6, "frequency_cm-1": 41, "speed_km_per_s": 3.8, "lifetime_ps": 6.6, "percent_of_heat": 5.3}, {"branch": 3, "at": "q = (0, 0, 1/3)", "equivalent_wavevectors": 2, "frequency_cm-1": 40, "speed_km_per_s": 7.2, "lifetime_ps": 7.6, "percent_of_heat": 5.3}, {"branch": 1, "at": "q = (1/5, 0, 1/3)", "equivalent_wavevectors": 6, "frequency_cm-1": 40, "speed_km_per_s": 3.8, "lifetime_ps": 6.1, "percent_of_heat": 5.1}, {"branch": 2, "at": "q = (1/5, 0, 1/3)", "equivalent_wavevectors": 6, "frequency_cm-1": 40, "speed_km_per_s": 3.8, "lifetime_ps": 5.2, "percent_of_heat": 4.5}, {"branch": 1, "at": "q = (1/5, 0, 0)", "equivalent_wavevectors": 6, "frequency_cm-1": 31, "speed_km_per_s": 3.2, "lifetime_ps": 4.2, "percent_of_heat": 3.1}, {"branch": 2, "at": "q = (1/5, 0, 2/3)", "equivalent_wavevectors": 6, "frequency_cm-1": 57, "speed_km_per_s": 3.7, "lifetime_ps": 5.0, "percent_of_heat": 3.0}], "heat_capacity_weighted_anharmonic_linewidth_percent_of_frequency": 7.4, "that_linewidth_without_four_phonon_scattering_percent": 4.7, "cubic_forces_at_classical_thermal_displacements_percent_of_harmonic": 23, "four_phonon_percent_of_heat_carrying_phonons_scattering": 28, "tunnelling_percent_of_conductivity": 50}, "structure": {"cell": {"a": 8.539, "c": 20.383}, "sites": [["Ni", "6b", 0, 0, 0], ["Fe", "12c", 0, 0, 0.144], ["P", "18e", 0.2966, 0, 0.25], ["O", "36f", 0.0092, 0.2014, 0.3116], ["O", "36f", 0.0148, 0.1802, 0.926]], "relaxed_in": "r²SCAN+U (U = 2.4 eV on Ni and 2.5 eV on Fe)", "starting_structure": "a calculated one from the Materials Project"}, "ground_state": {"method": "r²SCAN+U", "program": "dft", "energy_above_hull_meV_per_atom": 67, "magnetic_order": "ferromagnetic"}, "notes_on_the_results": {"notes": ["In r²SCAN+U the crystal has no gap, or one of under 0.1 eV. Heat that electrons carry, which is most of a good metal's, is left out, and so is their scattering of phonons. In our test, InAs, InSb and black phosphorus, whose calculated gaps are under 0.1 eV, came within 13% of their measured conductivities. Cu, TiC and θ-TaN came within 15% of the lattice's part in published calculations that have that scattering, but W was 4 times as high. Al was about 2 to 3.5 times as high as published even without it. TiN, HfN, TaC and NbC, which were checked for their high values, were 4 to 9 times as high as published lattice parts.", "The conductivity would be 29% higher without four-phonon scattering, and unchanged in the relaxation-time approximation.", "Our own correction for the longest sound waves, which phono3py's mesh samples poorly, gives 8% of the conductivity.", "The grains' walls are taken to scatter every phonon. The conductivity in grains includes 0.73 W/(m K) of tunnelling, which was calculated again with the walls' scattering added to the modes' widths. The values by axis within one grain include tunnelling.", "Tunnelling isn't calculated again for the mean values without four-phonon scattering and with one isotope of each element, but is held at 0.73 W/(m K).", "By the fitted force constants, the lowest optical mode at Γ is 83 cm⁻¹, with 84% of its kinetic energy on O (78% on O1); and the lowest mode of the waves that double the cell, at q = (1/2, 0, 1/2), is 64 cm⁻¹, with 61% of its kinetic energy on O (44% on O1 and 18% on O2), 17% on Fe and 13% on P. A mode can be low because its atoms are heavy, so these shares needn't show which atom is held most loosely.", "At 600 K its phonons are strongly damped. Heat then also shifts their frequencies, which is left out, and can change the value by a third or more.", "A separate calculation of its harmonic spectrum, by frozen waves, found no imaginary mode at its own wavevectors.", "The remaining notes are on the crystal's structure and ground state.", "The ground state's Fermi level lies about 0.2 eV below a gap of about 2.4 eV, with 2 holes between them for every 36 atoms.", "The crystal comes out as a metal with its U, which suits insulators: a U favours moments, and an order of charges or orbitals that would open a gap can be missed."]}, "run_times": {"this_property": ["Drawing of randomly displaced supercells: 3 s on 4 vCPUs (AMD EPYC).", "r²SCAN+U single point, 44 runs (spin-polarised): from 71 s (108 atoms, 18 k-points) to 23 min (180 atoms, 24 k-points) on 16 vCPUs, summing to 4.7 h.", "phono3py and FourPhonon, phonon Boltzmann transport with three-phonon scattering and randomly sampled four-phonon processes, after a fit of force constants to given forces (36 atoms, 225 three-phonon q-points): 8.6 min on 16 vCPUs (AMD EPYC).", "Together these used 77 vCPU-hours."]}}